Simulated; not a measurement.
{"formula": "V2MnCo3Ga2", "space_group": "Pn-3m", "property": "orbital make-up of the electronic states", "method": {"name": "r²SCAN, with Löwdin's projections of the states", "program": "our DFT code", "known_error": "In our tests on 61 crystals, our DFT code and VASP agreed within 0.05 eV on a centre and 1 point on a share nine times in ten, but another choice of orbitals often changes a share by 10 to 60% of itself, and typically moves a centre by 0.1 eV, or by 0.3 for an early metal's d and 0.7 for a metal's p."}, "notes": ["Our DFT code projects the states on free atoms' orbitals, made orthogonal by Löwdin's method, and our own script averages over energy, so counts and shares are approximate.", "A shell's centre is the mean energy of the middle 80% of its filled states, over all its element's atoms, and its marks are the means around their 10% and 90% points. Its count includes its share of the bonds, so a formally empty shell has one too.", "Energies are from the Fermi level, and states are counted down to −12 eV, or −17 for V 3d, Ga 4s and Ga 4p. A shell may have gaps between its marks, so its centre is a mean and needn't be a level. Weight in a distant band can pull a mark far out, and the centre too.", "Densities of states are of both spins, and are converged to about 5%, except beside narrow peaks and in dips. Those at the Fermi level are averaged over about 0.1 eV, so beside a steep edge they take in its tail.", "The rest of the states lies in shells that aren't named, such as most elements' outer s, or in no orbital, as between the atoms. Most metals' empty p shells aren't projected on, so their neighbours' counts and shares take in part of that weight.", "The remaining notes are on the crystal's structure and ground state.", "r²SCAN puts the magnetic metals Cr, Fe and Co too low in energy beside many of their compounds, so one that has been made can seem unstable, most of all where that element is among its competing phases.", "r²SCAN can give a metal moments that are too large, or that the real one lacks, and can choose the wrong order."], "values": {"filled_shells": {"V 3d": {"electrons_per_atom": 3.9, "centre_eV": -2.49, "lower_mark_eV": -4.8, "upper_mark_eV": -0.8}, "Mn 3d": {"electrons_per_atom": 5.9, "centre_eV": -2.62, "lower_mark_eV": -4.4, "upper_mark_eV": -1.0}, "Co 3d": {"electrons_per_atom": 7.9, "centre_eV": -2.41, "lower_mark_eV": -4.1, "upper_mark_eV": -1.0}, "Ga 4s": {"electrons_per_atom": 1.2, "centre_eV": -8.07, "lower_mark_eV": -9.6, "upper_mark_eV": -4.2}, "Ga 4p": {"electrons_per_atom": 2.8, "centre_eV": -3.95, "lower_mark_eV": -6.3, "upper_mark_eV": -1.4}}, "states_at_the_fermi_level_per_eV_per_atom": 0.27, "mean_states_per_eV_per_atom_in_ranges_from_the_fermi_level": {"−1.5 to 0 eV": 0.78, "−0.3 to 0 eV": 0.25, "0 to 0.3 eV": 0.43, "0 to 1.5 eV": 1.15}, "shares_at_the_fermi_level_percent": {"V 3d": 43, "Co 3d": 25, "Mn 3d": 22, "Ga 4p": 5, "the rest": 5}, "states_at_the_fermi_level_per_eV_per_atom_of_its_element": {"V 3d": 0.47, "Mn 3d": 0.47, "Co 3d": 0.18, "Ga 4s": 0.004, "Ga 4p": 0.059}}, "structure": {"origin_choice": 2, "cell": {"a": 5.748}, "sites": [["V", "4b", 0, 0, 0], ["Mn", "2a", 0.25, 0.25, 0.25], ["Co", "6d", 0.25, 0.75, 0.75], ["Ga", "4c", 0.5, 0.5, 0.5]], "relaxed_in": "r²SCAN", "starting_structure": "a calculated one from the Materials Project"}, "ground_state": {"method": "r²SCAN", "program": "our DFT code", "energy_above_hull_meV_per_atom": 39, "magnetic_order": "ferrimagnetic"}, "notes_on_the_results": {"notes": ["Within 1.5 eV of the Fermi level the density of states, per eV and atom and averaged over about 0.1 eV, is highest (1.86) at +1.15 eV. Within 1.5 eV of the Fermi level it is lowest (0.25) at −0.15 eV."]}, "run_times": {"this_property": ["Our DFT code, r²SCAN single point with density of states (16 atoms, 6×6×6 k-mesh, 12×12×12 k-mesh for the density of states, spin-polarised): 36 s on 16 vCPUs (AMD EPYC)."]}}